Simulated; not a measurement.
{"formula": "BaSr2Ag4", "space_group": "Immm", "property": "relaxed structure and formation energy", "method": {"name": "r²SCAN", "program": "dft", "known_error": "On alloys and other crystals with few anions or none in our tests, it missed measured formation enthalpies by 0.05 eV per atom and volumes by 1.5% on average. Its competing phases and elements may have used any of our builds. Put on one zero, their energies agreed within 0.13 meV per atom in nine of ten, but about one magnetic run in fifty ended in another state."}, "notes": ["A learned potential took the relaxation's first steps, and DFT finished it. No distortion of lower symmetry was looked for, except any that an order of spins or orbitals brings, so the crystal may be unstable against one.", "The hull is built from a list of measured and predicted phases of these elements, in the same method. Most of those were relaxed by a learned potential and then loosely by DFT, which in a few left the potential's cell as it was.", "In our tests the cohesive energies of 22 transition metals missed by 0.4 eV per atom on average, and a compound carries its elements' errors in proportion.", "The states at the Fermi level are averaged over about 0.1 eV.", "A label such as Ag1 counts that element's sites, in the structure's order.", "The formation energy is relative to bcc Ba, fcc Sr (ferromagnetic in r²SCAN, unlike the real metal; the moments lower that metal by about 8 meV per Sr atom) and fcc Ag.", "Our list of phases has no other structure of this formula, so none was compared."], "structure": {"cell": {"a": 4.429, "b": 4.747, "c": 20.601}, "sites": [["Ba", "2a", 0, 0, 0], ["Sr", "4j", 0.5, 0, 0.3145], ["Ag", "4i", 0, 0, 0.4319], ["Ag", "4j", 0.5, 0, 0.1442]], "relaxed_in": "r²SCAN", "before_relaxation": {"source": "a calculated one from the Alexandria database", "space_group": "Immm", "cell": {"a": 4.454, "b": 4.799, "c": 20.738}, "sites": [["Ba", "2a", 0, 0, 0], ["Sr", "4j", 0.5, 0, 0.3138], ["Ag", "4i", 0, 0, 0.4315], ["Ag", "4j", 0.5, 0, 0.1459]]}}, "values": {"formation_energy_eV_per_atom": -0.284, "energy_above_hull_meV_per_atom": 6, "cohesive_energy_eV_per_atom": 2.73, "band_gap_eV": 0.0, "states_at_fermi_level_per_eV_per_atom": 0.5, "unenhanced_sommerfeld_coefficient_mJ_per_K2_per_mol_of_atoms": 1.19, "density_g_per_cm3": 5.71, "volume_Å3_per_atom": 30.94, "magnetic_order": "none", "dimensions_of_bonding": 3, "is_polar": false, "nearest_neighbours_Å": {"Ag–Ag": 2.81, "Sr–Ag": 3.28, "Ba–Ag": 3.54}, "neighbours": {"Ba": "12 Ag (8 at 3.54 and 4 at 3.70 Å)", "Sr": "7 Ag (2 at 3.28, 4 at 3.36 and 1 at 3.51 Å) and 4 Sr at 4.19 Å", "Ag1": "3 Ag (1 at 2.81 and 2 at 2.84 Å), 2 Sr at 3.28 Å and 4 Ba at 3.54 Å", "Ag2": "2 Ag at 2.84 Å (113° apart), 5 Sr (4 at 3.36 and 1 at 3.51 Å) and 2 Ba at 3.70 Å"}, "lowest_mixture_of_other_formulas": [{"formula": "SrAg", "space_group": "Pnma", "share_of_atoms": 0.571, "formation_energy_eV_per_atom": -0.289, "structure_is_from": "the Materials Project"}, {"formula": "BaAg2", "space_group": "P6/mmm", "share_of_atoms": 0.429, "formation_energy_eV_per_atom": -0.291, "structure_is_from": "the Materials Project"}], "energy_above_that_mixture_meV_per_atom": 6}, "notes_on_the_results": {"notes": ["The BaAg₂ in the mixture lies 7 meV per atom below a measured form, which is in space group Imma (COD 2009180).", "The relaxed crystal is itself among the listed phases, one from Alexandria.", "No lower state came from starting with parallel spins."]}, "run_times": {"relaxation_and_ground_state": ["The learned potential PET-MAD, first guess at the structure, which DFT may not use (7 atoms): 16 s on 4 vCPUs (Intel Xeon).", "r²SCAN single point, 5 runs (7 atoms): from 9 s (160 k-points, light settings) to 19 s (432 k-points) on 4 vCPUs (AMD EPYC), summing to 68 s.", "r²SCAN relaxation (7 atoms, 240 k-points, 5 steps): 11 s on 16 vCPUs (AMD EPYC).", "r²SCAN single point with band energies (7 atoms, 200 k-points, bands at 220 k-points): 9 s on 16 vCPUs (AMD EPYC).", "Together these used 11 vCPU-minutes."]}}